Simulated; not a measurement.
{"formula": "Zr2TcPd", "space_group": "Fm-3m", "property": "plasma frequency and Fermi velocity", "method": {"name": "r²SCAN", "program": "The DFT code and BoltzTraP2 26.3.1", "known_error": "In our tests on 28 metals, its plasma frequencies missed the measured ones by 13% in the median and were mostly too high, most of all in the magnets Fe and FeSn, at 1.7 and 2.6 times the measured."}, "notes": ["BoltzTraP2 interpolated the bands from 624 irreducible k-points. The sums over the Fermi surface are at 300 K, without spin–orbit coupling. The plasma frequency is Drude's, unscreened. All electrons are taken to have one mean free path λ, which isn't calculated. Correlations that make electrons heavier are left out."], "values": {"plasma_frequency_eV": 5.28, "rms_fermi_velocity_1e5_m_per_s": 5.14, "resistivity_times_mean_free_path_1e-16_ohm_m2": 9.36}, "structure": {"cell": {"a": 6.608}, "sites": [["Zr", "8c", 0.25, 0.25, 0.25], ["Tc", "4a", 0, 0, 0], ["Pd", "4b", 0.5, 0.5, 0.5]], "relaxed_in": "r²SCAN", "starting_structure": "a calculated one from the Materials Project"}, "ground_state": {"method": "r²SCAN", "program": "dft", "energy_above_hull_meV_per_atom": 65, "magnetic_order": "none"}, "notes_on_the_results": {"notes": ["On their own k-mesh, these sums have 0.73 states per eV and atom at the Fermi level.", "The remaining notes are on the crystal's structure and ground state.", "The crystal lies 65 meV per atom above another structure of this formula, one from OQMD in space group P4/mmm."]}, "run_times": {"this_property": ["r²SCAN single point with band energies, 7 runs (4 atoms, 9×9×9 k-mesh): from 4 s (bands at 45 k-points) to 8 s (bands at 624 k-points) on 4 vCPUs (AMD EPYC), summing to 43 s.", "BoltzTraP2, band interpolation and Boltzmann transport, 4 runs (4 atoms, 3 bands): from 5 s (45 irreducible k-points) to 14 s (624 irreducible k-points) on 4 vCPUs (AMD EPYC), summing to 30 s.", "Together these used 4.9 vCPU-minutes."]}}